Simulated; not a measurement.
{"property": "migration barrier of a dopant or an impurity", "host": "Y2O3", "host_structure": "bixbyite", "guest": "As", "defect": "interstitial As", "charge": 3, "unpaired_electrons": 0, "choice_of_charge": "A rough first look in r²SCAN tried the charges +5, +3, +1 and −1. This one was taken as the lowest of those over part of the gap. It needn't be the stable one at a given Fermi level.", "definition": "The highest point of the lowest path that was found on which the guest can travel without end in at least one direction, counted from the defect's lowest form (a form is a relaxed local minimum), at a fixed charge and spin. As for diffusion in equilibrium, the path needn't pass through that form, though a guest that starts there has to get out of it first. The guest may take a host atom's site while that atom stays beside it (within 3.3 Å for the lowest form, unless the path has a lower one, and about 4.7 Å on the way, or 0.3 Å more in the larger cell). It leaves out the energy to form the defect, and any trapping at others.", "method": "Plane-wave PAW DFT in our DFT code, on the host's r²SCAN lattice, with the supercell fixed and all atoms free. Forms were relaxed from many starts and joined by climbing-image elastic bands, in r²SCAN at 420 eV, in 80 sites with one mean-value k-point. The search then went on from its low forms and hops in 320 sites with the Γ point. In all it took 168 relaxations and 119 bands in r²SCAN. r²SCAN's barrier is from single points on the deciding structures, at 520 eV with one mean-value k-point. HSE06's adds to each of those the change from r²SCAN to HSE06 in the 80-site cell, where both relaxed the forms and the bands. HSE06 had no search of its own. The barrier has no spin polarisation. Single points at 420 eV, with the searches' k-points, then tested the lowest form and the highest saddle against r²SCAN's triplet and, if that lay under 2.5 eV above, against a start with opposite spins. Warnings about magnetism can come from those. A charged cell has a uniform background, and no correction, which would nearly cancel in a barrier. There is no zero-point, thermal, spin–orbit or added dispersion term.", "known_errors": "Against measured barriers of interstitials, r²SCAN missed 13 in covalent semiconductors, mostly silicon, by 0.11 eV on average (at worst 0.75 too low); 5 of H, Li and He in TiO₂, SnO₂ and In₂O₃ by 0.42 eV on average (at worst 1.15 too low); and 10 loosely measured ones, most in nitrides, by 0.43 eV on average (at worst 1.15 too low). HSE06 did about as well. None was of a halogen or in HfO₂, ZrO₂ or Al₂O₃, and a measured barrier can include trapping or be along a harder direction. The search can miss a lower form or path. A second one, with other random starts and twice the effort, moved 3 of 97 barriers by over 0.1 eV. VASP, on the same structures, came within 0.02 eV of 18 r²SCAN barriers of closed-shell defects in hosts with a gap, on average, and 0.11 at worst.", "migration_barrier_eV": {"r2SCAN": 2.0, "HSE06": 2.05}, "r2SCAN_barrier_is_for_travel": "in all three dimensions", "directions": {"about": "These are r²SCAN's as relaxed, and those by extent count from form A. Directions and planes are in the conventional cell, and stand for their equivalents, which together may span more dimensions than one path does. All but the lowest had a lighter search, and so are upper bounds.", "r2SCAN_barriers_by_extent_of_travel_eV": {"in all three dimensions": 2.0}}, "path": {"about": "Structures and energies here are r²SCAN's as relaxed, before the final single points, and energies count from form A. A letter stands for all of a form's copies by symmetry, and a hop may be taken either way. Up to five of the lowest forms are listed, with those on the path. Other atoms than those named may lie well off their sites.", "forms": {"A": {"r2SCAN_energy_eV": 0.0, "is": "As between the sites. Nearest to the guest are 3 O at 1.79 Å."}, "B": {"r2SCAN_energy_eV": 0.55, "is": "As between the sites. Nearest to the guest are 3 O at 1.78 to 1.86 Å."}, "C": {"r2SCAN_energy_eV": 0.6, "is": "As between the sites. Nearest to the guest are 3 O at 1.77 to 1.78 Å."}, "D": {"r2SCAN_energy_eV": 0.68, "is": "As 0.6 Å from a site of Y, with a displaced Y atom 2.6 Å from it. Nearest to the guest are 3 O at 1.79 Å."}, "E": {"r2SCAN_energy_eV": 0.71, "is": "As 0.7 Å from a site of Y, with a displaced Y atom 2.8 Å from it. Nearest to the guest are 3 O at 1.77 to 1.82 Å."}}, "hops": [{"hop": 1, "between": ["C", "A"], "largest_moves": "As by 2.1 Å", "r2SCAN_energies_along_it_eV": [0.6, 1.01, 2.0, 1.75, 0.94, 0.57, 0.34, 0.0], "is_the_highest": true}, {"hop": 2, "between": ["C", "C"], "largest_moves": "O by 1.0 Å and O by 1.0 Å", "r2SCAN_energies_along_it_eV": [0.6, 0.88, 1.37, 0.88, 0.6]}], "a_sequence_of_hops_that_repeats": [1, 2, 1], "at_the_highest_saddle": "Nearest to the guest are 2 O at 1.72 to 1.73 Å.", "in_HSE06": "Its value is from another path than this one, which comes close in r²SCAN."}, "r2SCAN_as_relaxed_by_sites_in_the_supercell_eV": {"80": 1.95, "320": 2.0, "80, for the larger cell's form and saddle": 1.99}, "structures": {"about": "The cells are the host's r²SCAN ones. The atoms are those within 4.5 Å of the guest, in Å from it, as r²SCAN relaxed them. The saddle needn't lie beside the lowest form.", "space_group": "Ia-3 (206)", "conventional_cell_ang": [[10.609, 0.0, 0.0], [0.0, 10.609, 0.0], [0.0, 0.0, 10.609]], "supercell_ang": [[-10.609, 10.609, 10.609], [10.609, -10.609, 10.609], [10.609, 10.609, -10.609]], "lowest_form": ["As 0.00 0.00 0.00", "O 0.20 -1.78 -0.14", "O 0.14 0.20 1.78", "O -1.78 0.14 -0.20", "Y -1.63 -1.62 1.62", "O 2.84 -0.01 -0.39", "O -0.01 0.39 -2.84", "O 0.39 2.84 0.01", "Y 1.74 -0.96 -2.11", "Y 2.11 1.74 0.96", "Y -0.96 2.11 -1.74", "O 0.05 -2.52 2.64", "O -2.52 -2.64 -0.05", "O -2.64 0.05 2.52", "Y 1.67 -1.08 3.34", "Y -1.08 -3.34 -1.67", "Y -3.34 1.67 1.08", "O 0.39 -2.49 -3.14", "O 3.14 0.39 2.49", "O -2.49 3.14 -0.39", "Y 1.31 -3.74 1.11", "Y -3.74 -1.11 -1.31", "Y -1.11 1.31 3.74", "O 2.91 -2.51 2.06", "O -2.51 -2.06 -2.91", "O -2.06 2.91 2.51", "O 2.91 0.48 -3.28", "O 3.28 2.91 -0.48", "O 0.48 3.28 -2.91"], "highest_saddle": ["As 0.00 0.00 0.00", "O 0.93 -0.13 1.45", "O 0.56 -1.43 -0.80", "O -1.87 0.68 -1.46", "O -2.05 0.93 1.44", "Y -1.07 2.48 0.11", "Y 2.76 -0.76 0.16", "O -1.72 -1.87 1.50", "Y -0.90 -0.96 -2.79", "Y -0.83 -0.40 2.99", "Y -3.12 -0.65 0.05", "O 0.62 3.03 -1.25", "O -2.21 -2.21 -1.33", "O 3.06 0.94 -1.25", "Y -0.83 -3.40 0.09", "O 0.31 3.29 1.62", "Y 1.98 1.99 2.47", "O 0.27 0.63 -3.75", "Y 1.88 1.99 -2.88", "O 3.62 0.61 1.63", "O 0.72 0.93 4.02", "O 3.21 -2.39 1.51", "O 3.56 -2.00 -1.44", "O 0.70 -2.24 -3.75", "O 0.28 -1.97 3.98", "O -2.26 3.68 -1.12"]}, "warnings_in_any_run_including_those_set_aside": {"cutoff_below_recommended": "The cutoff of 420 eV is below the recommended 500 eV.", "neb_end_point": "The last end point is at least 0.441 eV higher than another geometry on the same side of the energy maximum, so the barrier from this end point is underestimated.", "lost_moment": "An atom or the cell lost its initial magnetic moment."}, "run_times": ["a first look at one charge, with several r²SCAN relaxations side by side, in our DFT code (81 atoms): 139 s on 16 vCPUs (AMD EPYC).", "a stretch of the search, which is many r²SCAN relaxations and elastic bands, in our DFT code, 5 runs (81 to 321 atoms): 3,021 to 7,088 s each on 16 vCPUs (AMD EPYC, Intel Xeon).", "r²SCAN single point, in our DFT code, 2 runs (81 atoms): 16 to 26 s each on 16 vCPUs (AMD EPYC).", "r²SCAN single point, at the higher cutoff and on the finer mesh, in our DFT code, 4 runs (321 atoms): 161 to 207 s each on 16 vCPUs (AMD EPYC).", "relaxations in r²SCAN and then in HSE06, in our DFT code (81 atoms): 80 s on 16 vCPUs (AMD EPYC).", "elastic bands in r²SCAN and then in HSE06, with their ends' relaxations, in our DFT code, 3 runs (81 atoms): 410 to 656 s each on 16 vCPUs (AMD EPYC).", "HSE06 single point, in our DFT code (81 atoms): 59 s on 16 vCPUs (AMD EPYC).", "r²SCAN single points that test a closed shell against spin-polarised states, in our DFT code (321 atoms): 583 s on 16 vCPUs (AMD EPYC).", "r²SCAN and HSE06 single points that test a closed shell against spin-polarised states, in our DFT code, 2 runs (81 atoms): 200 to 223 s each on 16 vCPUs (AMD EPYC)."]}